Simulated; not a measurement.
{"formula": "Ca2Ni4Ge3P", "space_group": "P4mm", "property": "optical response and colour of a metal", "method": {"name": "r²SCAN", "program": "dft", "known_error": "In our tests on 21 metals, its reflectance near 633 nm missed the measured one by 4 percentage points in the median, but by 19 to 28 in copper, TiN and AuAl₂, and in an earlier test by 38 in VN."}, "notes": ["The spectrum is that of independent particles, without local fields or spin–orbit coupling. The free electrons' damping isn't calculated, but taken as 0.1 eV. The transitions between bands are smeared by 0.1 eV, and their lifetimes, which would smooth peaks and dips, are left out.", "A reflectance is a flat surface's at normal incidence, and the colour is that of its mirror reflection in daylight. They and ε are means over polarisations. The film is free-standing and has that mean ε, and the sunlight is AM1.5G. The sphere is far smaller than the wavelength, and a value for a range is a mean over photon energy. The dip is the lowest clear local minimum from 390 to 750 nm, and its place is only rough.", "The lowest plasmon is taken as the first energy at which ε₁ rises through zero with an ε₂ under 2, or under 5 if that zero is sharp. The strongest peak of energy loss can lie far higher. Over 8 eV ε₁ often grazes zero, so the plasmon can be many eV wide, and another zero could have counted. Its energy hasn't been tested against measurement."], "structure": {"cell": {"a": 4.003, "c": 9.852}, "sites": [["Ca", "1a", 0, 0, 0], ["Ca", "1b", 0.5, 0.5, 0.4926], ["Ni", "2c", 0.5, 0, 0.2351], ["Ni", "2c", 0.5, 0, 0.7493], ["Ge", "1a", 0, 0, 0.3615], ["Ge", "1a", 0, 0, 0.6268], ["Ge", "1b", 0.5, 0.5, 0.8716], ["P", "1b", 0.5, 0.5, 0.1295]], "relaxed_in": "r²SCAN", "starting_structure": "a calculated one, made by putting other elements into a structure from the Materials Project or the Crystallography Open Database and relaxing it with the learned potential PET-OMat"}, "values": {"unscreened_plasma_energy_of_free_electrons_eV": 4.8, "polarisation_of_plasmon_and_onset": "none, as they are those of the mean ε", "lowest_plasmon_eV": 17.03, "interband_onset_eV": null, "reflectance_percent": {"450 nm": 42, "550 nm": 36, "633 nm": 37, "650 nm": 42}, "permittivity_at_633_nm": {"ε1": 0.11, "ε2": 7.7}, "dip_in_reflectance": {"wavelength_nm": 600, "reflectance_percent": 34}, "interband_ε2": {"0.5 eV": 46, "0.75 eV": 27, "1 eV": 16, "1.25 eV": 13, "1.5 eV": 11, "2 eV": 7.5, "3 eV": 12, "5 eV": 6.4}, "colour_CIELAB": {"L*": 67, "a*": 2, "b*": -7, "C*": 7}, "sunlight_absorbed_by_an_opaque_piece_percent": 43, "daylight_through_a_10_nm_film_percent": 43, "width_of_hyperbolic_range_eV": 0.0, "absorption_of_a_small_sphere_in_water_um2_per_um3": {"400 to 700 nm": 20, "700 to 1350 nm": 9.2}, "mean_interband_ε2_from_800_to_2500_nm": 20}, "ground_state": {"method": "r²SCAN", "program": "dft", "energy_above_hull_meV_per_atom": 1, "magnetic_order": "none"}, "notes_on_the_results": {"notes": ["The free electrons' plasma energy is 4.80 eV (4.8 across c and 4.9 along c). The mean ε₁ first rises through zero at 1.95 eV, but with an ε₂ of 7.7 that is too damped to count as a plasmon. The lowest zero that is sharp, or has little loss, is the plasmon at 17.03 eV. By axis, the lowest plasmons are: none under 8 eV (a zero at 1.92 eV is too damped) across c and 1.98 eV along c.", "Up to 8 eV, the mean ε₂ of the transitions between bands has a local peak of 12 at 2.9 eV. It is already over 1 at 0.3 eV, the lowest energy that is looked at, so no onset is given. A clear window, in which it stays under 1 just above the plasmon, is looked for only where the plasmon lies under 5 eV.", "At 633 nm, by axis, ε is 0.45 + 9.7i across c and −0.57 + 3.7i along c. Depending on the polarisation, it reflects 41% across c and 31% along c, a contrast of 10 points.", "Between 0.5 and 5 eV, a small sphere of it in water absorbs with its most prominent peak at 1.86 eV, where its cross-section for each volume is 30 μm² per μm³ and ε is −3.2 + 3.9i for the polarisation that absorbs most. By 5 eV that cross-section has risen further, to 53. The sphere's plasmon needs ε₁ near −3.5 and a small ε₂.", "From 5.93 eV to 7.49 eV, ε₁ is negative for one polarisation and positive for another, and that is the widest of several such stretches. But to count as hyperbolic it has to be larger in size than ε₂ in both, and no such range is 0.05 eV wide. Within that stretch it comes nearest at 6.63 eV, where ε is 0.75 + 5.9i across c and −0.98 + 7.7i along c."]}, "run_times": {"this_property": ["r²SCAN single point with independent-particle optics (10 atoms, 384 k-points, 78 empty bands, k·p interpolation between the k-points): 53 min on 4 vCPUs (AMD EPYC)."]}}